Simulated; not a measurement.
{"formula": "RbW3Cl9", "space_group": "P-3", "property": "orbital make-up of the electronic states", "method": {"name": "r²SCAN+U (U = 3 eV on W), with Löwdin's projections of the states", "program": "our DFT code", "known_error": "In our tests on eleven compounds of Cr to Ni, VASP's U, which acts on other orbitals than our DFT code's, gave the d states 1 to 9 points more of the valence edge, in one made the lowest empty state another band's, and moved the d states' centre up by up to 0.4 eV and the anion's p down by up to 0.6 in the five where those were compared, while another choice of orbitals often changes a share by 10 to 60% of itself."}, "notes": ["Our DFT code projects the states on free atoms' orbitals, made orthogonal by Löwdin's method, and our own script averages over energy, so counts and shares are approximate.", "A shell's centre is the mean energy of the middle 80% of its filled states, over all its element's atoms, and its marks are the means around their 10% and 90% points. Its count includes its share of the bonds, so a formally empty shell has one too.", "Energies are from the valence-band top, and states are counted down to −17 eV. A shell may have gaps between its marks, so its centre is a mean and needn't be a level. Weight in a distant band can pull a mark far out, and the centre too.", "The U lowers the filled states of the shell that it acts on and raises the empty ones, so these figures depend on its size.", "The shares of the highest filled and the lowest empty state are means over any states that are degenerate with them. Those within 0.3 eV can differ, since a flatter band nearby can outweigh that state.", "The rest of the states lies in shells that aren't named, such as most elements' outer s, or in no orbital, as between the atoms. Most metals' empty p shells aren't projected on, so their neighbours' counts and shares take in part of that weight.", "These states are calculated without spin–orbit coupling, which would split Rb 4p and W 5d.", "The remaining notes are on the crystal's structure and ground state.", "The gap in r²SCAN+U may be too narrow, but a U on Mo or W can also open a gap in a crystal that is really a metal.", "The magnetic orders were compared without spin–orbit coupling, which is strong on W, and can change which is lowest.", "r²SCAN+U can choose the wrong magnetic order, or give one to a crystal that really has none."], "caution": "The crystal's structure or ground state is in some doubt; see the notes after the results.", "values": {"filled_shells": {"Rb 4p": {"electrons_per_atom": 6.0, "centre_eV": -9.64, "lower_mark_eV": -9.7, "upper_mark_eV": -9.6}, "W 5d": {"electrons_per_atom": 4.5, "centre_eV": -2.87, "lower_mark_eV": null, "upper_mark_eV": -0.2}, "Cl 3p": {"electrons_per_atom": 5.4, "centre_eV": -2.95, "lower_mark_eV": -5.0, "upper_mark_eV": -1.0}}, "shares_within_0.3_eV_of_the_valence_band_top_percent": {"W 5d": 55, "Cl 3p": 42, "the rest": 3}, "shares_within_0.3_eV_of_the_conduction_band_bottom_percent": {"W 5d": 73, "Cl 3p": 18, "the rest": 10}, "shares_of_the_highest_filled_state_percent": {"W 5d": 56, "Cl 3p": 43, "the rest": 1}, "shares_of_the_lowest_empty_state_percent": {"W 5d": 73, "Cl 3p": 17, "the rest": 10}}, "structure": {"cell": {"a": 9.477, "c": 8.735}, "sites": [["Rb", "2d", "1/3", "2/3", 0.0684], ["W", "6g", 0.0237, 0.2021, 0.6465], ["Cl", "6g", 0.0257, 0.2209, 0.1788], ["Cl", "6g", 0.0458, 0.4206, 0.807], ["Cl", "6g", 0.1685, 0.7524, 0.5004]], "relaxed_in": "r²SCAN+U (U = 3 eV on W)", "starting_structure": "a measured one from the Crystallography Open Database"}, "ground_state": {"method": "r²SCAN+U", "program": "our DFT code", "energy_above_hull_meV_per_atom": 142, "magnetic_order": "ferrimagnetic"}, "notes_on_the_results": {"notes": ["Part of W 5d lies far down, among the s bands, which pull its lower mark down to −7.1 eV, so that isn't given as a value.", "The highest energy at which Rb 4p holds most of the states is −9.57 eV, and the next band begins 3.55 eV above that.", "The remaining notes are on the crystal's structure and ground state.", "Its volume ends 8% larger than in the measured structure from which it began, which is beyond the usual error.", "The lowest calculated mixture of competing phases rests on the fitted energy of W, with which that metal's compounds are usually off by 0.1 eV for each of its atoms, and seldom by over 0.3. Alloys and other metal-rich compounds of W are left out in r²SCAN+U, and one of them might lower the mixture.", "Its opposed W moments are equal, as in an antiferromagnet, and it counts as ferrimagnetic only because the cell that was calculated lacks the symmetry that relates their sites in the structure that is given.", "In its magnetic order, a distortion shifts atoms by up to 0.10 Å, which is averaged out in the structure that is given.", "The electrons with a U may settle in several states, and this is the lowest that a search found in this cell.", "A U works against bonds between atoms of Mo or W, and favours moments in their place: in our tests with r²SCAN, it removed the pairs of MoO₂'s measured structure, and took the real La₂Mo₂O₇ from 9 to 67 meV per atom above the hull. Here such atoms have moments and lie near enough to bond, so those moments, the structure and any gap may be false, and the crystal may seem more stable than it is."]}, "run_times": {"this_property": ["Our DFT code, r²SCAN+U single point with density of states (26 atoms, 3×3×3 k-mesh, 7×7×7 k-mesh for the density of states, spin-polarised): 14 min on 16 vCPUs (AMD EPYC)."]}}